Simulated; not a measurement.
{"formula": "Ba5Yb8Zn4O21", "space_group": "I4/m", "property": "electric field gradients and quadrupole couplings", "method": {"name": "r²SCAN", "program": "dft", "known_error": "In our tests on 74 crystals, none a known magnet or with a U, 83 quadrupole couplings lay typically 10% from the measured ones, but small ones can be far off, and in four salts with nearly degenerate d orbitals Fe's Mössbauer splittings were mostly 1.6 to 3 times too large."}, "notes": ["The gradients are for atoms at rest. Vzz is the tensor's principal value of largest size. A coupling is the size of eQVzz/h, for the isotope's tabulated quadrupole moment Q (Stone, IAEA, INDC(NDS)-0833, 2021). A site's number counts its element's sites in the structure's order.", "Spin–orbit coupling is left out, which can move the gradients at and beside Yb. In our tests it moved some heavy elements' by next to nothing, and Bi's in Bi₂Se₃ by over half.", "The gradients are those of the magnetic state, whose order, uneven filling of the orbitals or slight distortion can give a site a gradient or an asymmetry that the structure's symmetry forbids. Where it makes a site's atoms differ, the largest is given. An NQR line leaves out the hyperfine field of that order, which would split it.", "The remaining notes are on the crystal's structure and ground state.", "r²SCAN binds trivalent Yb too weakly, by about 0.6 eV for each Yb atom beyond its usual error, and divalent YbCl₂ by 0.4, in our tests against measurement. It also puts Yb's filled 4f levels too high, which narrows the gap of a compound of divalent Yb or closes it.", "Beside the open 4f shell of trivalent Ce, Eu or Yb, the gap in r²SCAN usually opens at the 4f levels, and was 4 to 8 times too narrow in our tests on five oxides.", "r²SCAN can choose the wrong magnetic order, or give one to a crystal that really has none."], "caution": "Some of these results are doubtful; see the notes after them.", "structure": {"cell": {"a": 13.624, "c": 5.646}, "sites": [["Ba", "2a", 0, 0, 0], ["Ba", "8h", 0.1403, 0.4644, 0], ["Yb", "8h", 0.1678, 0.7513, 0], ["Yb", "8h", 0.3584, 0.5883, 0], ["Zn", "8h", 0.0411, 0.2497, 0], ["O", "2b", 0, 0, 0.5], ["O", "8h", 0.0383, 0.6294, 0], ["O", "16i", 0.0481, 0.8223, 0.2502], ["O", "16i", 0.1481, 0.2572, 0.2486]], "relaxed_in": "r²SCAN", "starting_structure": "a measured one from the Crystallography Open Database"}, "values": {"sites": {"Ba1": {"Vzz_1e21_V_per_m2": -7.96, "asymmetry": 0.0, "isotope": "137Ba", "quadrupole_coupling_size_MHz": 45.4, "highest_NQR_line_MHz": 22.7}, "Ba2": {"Vzz_1e21_V_per_m2": 6.42, "asymmetry": 0.05, "isotope": "137Ba", "quadrupole_coupling_size_MHz": 36.7, "highest_NQR_line_MHz": 18.3}, "Yb1": {"Vzz_1e21_V_per_m2": null}, "Yb2": {"Vzz_1e21_V_per_m2": null}, "Zn": {"Vzz_1e21_V_per_m2": 3.97, "asymmetry": 0.36, "Vzz_axis": "at right angles to c", "isotope": "67Zn", "quadrupole_coupling_size_MHz": 11.7, "highest_NQR_line_MHz": 3.43}, "O1": {"Vzz_1e21_V_per_m2": 0.58, "asymmetry": 0.0, "isotope": "17O", "quadrupole_coupling_size_MHz": 0.36, "highest_NQR_line_MHz": 0.108}, "O2": {"Vzz_1e21_V_per_m2": 3.15, "asymmetry": 0.2, "isotope": "17O", "quadrupole_coupling_size_MHz": 1.95, "highest_NQR_line_MHz": 0.579}, "O3": {"Vzz_1e21_V_per_m2": 1.91, "asymmetry": 0.6, "isotope": "17O", "quadrupole_coupling_size_MHz": 1.18, "highest_NQR_line_MHz": 0.334}, "O4": {"Vzz_1e21_V_per_m2": 2.92, "asymmetry": 0.36, "isotope": "17O", "quadrupole_coupling_size_MHz": 1.81, "highest_NQR_line_MHz": 0.53}}}, "ground_state": {"method": "r²SCAN", "program": "dft", "energy_above_hull_meV_per_atom": 0, "magnetic_order": "antiferromagnetic", "kind_of_order_is_decided_in_this_method": false}, "notes_on_the_results": {"notes": ["In 10²¹ V/m², Vzz comes out as +2.51 (asymmetry 0.20) at Yb1 and −10.2 (asymmetry 0.92) at Yb2. That isn't given as a value, since the f shell may be partly filled, and this calculation can't be relied on for which of its orbitals are filled.", "Where the asymmetry is near 1, Vzz's sign and axis say little.", "The remaining notes are on the crystal's structure and ground state.", "The magnetic order is undecided, since the lowest states are too close to rank with confidence."]}, "run_times": {"this_property": ["r²SCAN single point with electric field gradients (38 atoms, 81 k-points, spin-polarised): 7.5 min on 16 vCPUs (AMD EPYC)."]}}